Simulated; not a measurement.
{"formula": "Eu3GeO5", "space_group": "Cmc2_1", "property": "band gap", "method": {"name": "HSE06, without phonons or spin–orbit coupling", "program": "our DFT code", "known_error": "In our tests on three rock-salt chalcogenides of divalent europium, HSE06's gap was 1 to 1.5 eV narrower than the measured one, and we have no test on its other compounds."}, "notes": ["With divalent europium this gap depends on the code: VASP's is usually about 0.3 eV narrower than our DFT code's.", "HSE06 with spin–orbit coupling isn't set up here for magnets.", "The remaining notes are on the crystal's structure and ground state.", "r²SCAN can make the volume of a compound of divalent Eu 5% too small.", "r²SCAN can choose the wrong magnetic order in a metal."], "caution": "The crystal's structure or ground state is in some doubt; see the notes after the results.", "structure": {"cell": {"a": 7.377, "b": 7.079, "c": 10.273}, "sites": [["Eu", "4a", 0, 0.0158, 0], ["Eu", "8b", 0.2405, 0.2703, 0.2445], ["Ge", "4a", 0, 0.4718, 0.4814], ["O", "4a", 0, 0.0002, 0.2556], ["O", "4a", 0, 0.3401, 0.0885], ["O", "4a", 0, 0.4561, 0.8165], ["O", "8b", 0.1896, 0.3207, 0.5005]], "relaxed_in": "r²SCAN", "starting_structure": "a calculated one from the Open Quantum Materials Database"}, "values": {"band_gap_eV": 1.51, "gap_type": "direct", "valence_top_at": "Γ", "conduction_bottom_at": "Γ", "least_direct_gap_eV": 1.51, "band_gap_with_spin_orbit_eV": null}, "ground_state": {"method": "r²SCAN", "program": "our DFT code", "energy_above_hull_meV_per_atom": 142, "band_gap_eV": 0.0, "magnetic_order": "ferromagnetic"}, "notes_on_the_results": {"notes": ["Both edges belong to the majority spin.", "The structure was relaxed as a metal's, since r²SCAN leaves it no gap.", "The remaining notes are on the crystal's structure and ground state.", "The crystal's relaxation began in space group P2_1 with 18 atoms in the primitive cell, and ended within 0.03 Å of the higher symmetry of space group Cmc2_1.", "Going by its formulas, the lowest mixture of competing phases holds more trivalent Eu than the crystal does. r²SCAN binds that ion too weakly, and so puts the crystal too low against that mixture.", "r²SCAN puts europium's filled 4f states too high, which often closes a gap, and then makes its magnetic order unreliable. In that functional the crystal's electrons nearly fill whole bands, so the real one may well be a semiconductor."]}, "run_times": {"this_property": ["Our DFT code, HSE06 single point with band energies (18 atoms, 64 k-points, bands at 3 k-points, spin-polarised): 3.1 min on 16 vCPUs (Intel Xeon)."]}}